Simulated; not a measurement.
{"formula": "CaInAlS4", "space_group": "Cmcm", "property": "orbital make-up of the electronic states", "method": {"name": "r²SCAN, with Löwdin's projections of the states", "program": "our DFT code", "known_error": "In our tests on 61 crystals, our DFT code and VASP agreed within 0.05 eV on a centre and 1 point on a share nine times in ten, but another choice of orbitals often changes a share by 10 to 60% of itself, and typically moves a centre by 0.1 eV, or by 0.3 for an early metal's d and 0.7 for a metal's p."}, "notes": ["Our DFT code projects the states on free atoms' orbitals, made orthogonal by Löwdin's method, and our own script averages over energy, so counts and shares are approximate.", "A shell's centre is the mean energy of the middle 80% of its filled states, over all its element's atoms, and its marks are the means around their 10% and 90% points. Its count includes its share of the bonds, so a formally empty shell has one too.", "Energies are from the valence-band top, and states are counted down to −17 eV. A shell may have gaps between its marks, so its centre is a mean and needn't be a level. Weight in a distant band can pull a mark far out, and the centre too.", "The shares of the highest filled and the lowest empty state are means over any states that are degenerate with them. Those within 0.3 eV can differ, since a flatter band nearby can outweigh that state.", "The rest of the states lies in shells that aren't named, such as most elements' outer s, or in no orbital, as between the atoms. Most metals' empty p shells aren't projected on, so their neighbours' counts and shares take in part of that weight.", "The empty d shell of Ca is projected on for the shares, and not for the counts.", "The d shell of Ca is wide enough to take in part of the neighbours' states, so its weight in the filled states can be too high.", "These states are calculated without spin–orbit coupling, which would split In 5p.", "The remaining notes are on the crystal's structure and ground state.", "The gap in r²SCAN is typically 20 to 30% too narrow, by our tests."], "structure": {"cell": {"a": 7.555, "b": 11.586, "c": 7.733}, "sites": [["Ca", "4a", 0, 0, 0], ["In", "4c", 0, 0.3543, 0.25], ["Al", "4c", 0, 0.6413, 0.25], ["S", "8f", 0, 0.242, 0.5186], ["S", "8g", 0.2287, 0.5123, 0.25]], "relaxed_in": "r²SCAN", "starting_structure": "a calculated one from the Alexandria database"}, "values": {"filled_shells": {"In 5s": {"electrons_per_atom": 0.9, "centre_eV": -6.27, "lower_mark_eV": -12.8, "upper_mark_eV": -4.1}, "In 5p": {"electrons_per_atom": 1.5, "centre_eV": null, "lower_mark_eV": null, "upper_mark_eV": -2.0}, "Al 3p": {"electrons_per_atom": 1.6, "centre_eV": null, "lower_mark_eV": null, "upper_mark_eV": -2.3}, "S 3p": {"electrons_per_atom": 4.9, "centre_eV": -2.28, "lower_mark_eV": -4.6, "upper_mark_eV": -0.8}}, "shares_within_0.3_eV_of_the_valence_band_top_percent": {"S 3p": 96, "Ca 3d": 1, "Al 3p": 1, "the rest": 1}, "shares_within_0.3_eV_of_the_conduction_band_bottom_percent": {"In 5s": 34, "S 3p": 18, "Ca 3d": 8, "Al 3p": 6, "In 5p": 4, "the rest": 30}, "shares_of_the_highest_filled_state_percent": {"S 3p": 99, "the rest": 1}, "shares_of_the_lowest_empty_state_percent": {"In 5s": 33, "S 3p": 14, "Ca 3d": 7, "Al 3p": 5, "In 5p": 4, "the rest": 36}}, "ground_state": {"method": "r²SCAN", "program": "our DFT code", "energy_above_hull_meV_per_atom": 35, "magnetic_order": "none"}, "notes_on_the_results": {"notes": ["Part of In 5p lies far down, among the s bands, which pull its lower mark down to −12.4 eV, and can pull its centre too, which comes out at −5.58 eV, so neither is given as a value.", "Part of Al 3p lies far down, among the s bands, which pull its lower mark down to −12.4 eV, and can pull its centre too, which comes out at −6.50 eV, so neither is given as a value."]}, "run_times": {"this_property": ["Our DFT code, r²SCAN single point with density of states, 2 runs (14 atoms, 4×4×4 k-mesh, 567-point k-mesh for the density of states): 15 to 19 s each on 16 vCPUs (AMD EPYC).", "Of these, the runs added for the analysis of the shells (methods run: r²SCAN) used 5.1 vCPU-minutes.", "Of these, the runs added for the analysis of the band edges (methods run: r²SCAN) used 4.0 vCPU-minutes.", "A calculation may also rest on runs that weren't added for it."]}}